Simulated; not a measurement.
{"material": "amorphous SiO₂/largely crystalline HfO₂ with an oxide layer of 75% U and 25% Te", "family": "dipole layers between amorphous silica and largely crystalline hafnia", "design": {"dopant": "Te", "codopant": "U", "share": 75}, "added_cations_1e14_per_cm2": {"Te": 1.81, "U": 5.44}, "method": "Learned potentials made this structure. NEP89 quenched the two films, and PET-MAD relaxed them, and then, with every mass set to 25 u, melted the middle of the stack at 5000 K, held it at 3200 K for 4.5 ps, cooled it to 1400 K in 9 ps and then to 100 K, and relaxed it. r²SCAN at 500 eV (PAW, Γ point, dipole correction) then relaxed it for up to 12 steps, towards 0.12 eV/Å. Atoms tagged 0 stayed where the potentials put them, and those tagged 2 moved as one body. The undoped stacks' and crystalline oxides' values were calculated beforehand in the DFT code, with the same PAW files. A threshold shift is the vacuum step of a blank, which is the same stack with a layer of HfO₂, less this stack's.", "check_against_measurements": "This method missed its check: for six elements, differences between mean shifts were 0.32 V off, where 0.25 was allowed and predicting no change gives 0.44. That supports a large change's direction, and not its size. The other quantities are unchecked. No measured shift was compared for Te. No measured shift was compared for U.", "limits": "There is no silicon channel, gate metal or fixed charge, and the layer was put at the interface by hand. The potentials have no explicit long-range electrostatics. PET-MAD's energies favour large dipoles more than r²SCAN's do, so it probably exaggerates differences between layers. The slab's free faces can set its gap. The melt's height is fixed by an assumed volume for each oxide, which the added thickness mostly repeats.", "note": "This is one small glass. Its step scatters from glass to glass by 0.6 to 1.2 V, depending on the layer, so only the mean of many is a prediction. A state's shares are as the DFT code divides it among the atoms, and another division would give other shares.", "zero_of_the_shifts": "The blank only adds HfO₂ to HfO₂, which should shift nothing, yet its vacuum step lies 0.26 ± 0.05 V from that of the stack with no layer, for an unknown cause. So the zero of these shifts is unsure by about that much, and those from the blank were mostly more negative than the measured ones.", "threshold_shift_of_all_cells_V": {"mean": -0.305, "standard_error": 0.071, "cells": 121, "mean_from_the_stack_with_no_layer": -0.029}, "r2SCAN": {"vacuum_step_hafnia_less_silica_eV": -2.014, "slab_gap_eV": 0.954, "highest_filled_state_shares": {"O": 0.74, "Si": 0.04, "Hf": 0.0, "U": 0.01, "Te": 0.22}, "lowest_empty_state_shares": {"O": 0.1, "Si": 0.0, "Hf": 0.0, "U": 0.9, "Te": 0.0}, "threshold_shift_V": 0.675, "largest_force_left_eV_per_angstrom": 0.114, "dopants": {"Te": {"effective_coordination_number": 3.73, "oxygen_bond_angstrom": 1.966, "share_of_its_oxygens_on_Si": 0.5, "share_of_its_oxygens_on_Hf": 0.25}, "U": {"effective_coordination_number": 4.76, "oxygen_bond_angstrom": 2.042, "share_of_its_oxygens_on_Si": 0.19, "share_of_its_oxygens_on_Hf": 0.44}}, "Si_O_Si_bridges": 43, "oxygens_on_one_Si": 10, "O_O_bonds": 0}, "structure_from_the_learned_potentials": {"cell_angstrom": [10.5, 10.5, 31.0], "elements": "O Si O O O O Si O O O Si O O O Si O O Si O Si O Si O O O Si O Si Si O Si Si O O O O Si O O O O O Si O O O O O Si Si Si Si O O O O O O O O Si O O Si Si Si O O Si O Si O Hf O O O Hf Hf Hf O O O Hf Hf O O O Hf Hf O O Hf O O O O Hf O O Hf Hf Hf O O O O O O Hf O Hf O O O O O Hf O Hf Hf O Hf O Hf O O O O O O Hf O Hf O O O O O Hf Hf O O O O O O O O U O U O O O Te O Te O O O O O O O O O U U O U O U O O", "tags": "101011110110010110111010100010111101110000100001001010100100000101101100222222211122122112121111122112221122211121212121212121212211221212111211111111111111111111111111111111", "positions_angstrom": [[6.859, 2.902, 13.973], [9.276, 6.598, 9.144], [1.262, 10.032, 10.571], [2.996, 5.014, 5.427], [5.385, 4.555, 12.64], [7.543, 6.866, 13.04], [8.694, 6.021, 12.264], [3.128, 5.41, 11.258], [1.563, 6.036, 7.158], [8.779, 6.324, 10.652], [0.578, 9.521, 11.987], [9.256, 2.443, 7.712], [2.486, 1.594, 9.152], [8.07, 10.096, 13.908], [8.118, 1.306, 7.601], [8.199, 0.702, 11.459], [8.392, 8.379, 16.126], [5.619, 5.34, 8.698], [9.52, 9.049, 11.812], [2.66, 0.276, 10.129], [8.14, 4.513, 12.439], [3.418, 9.474, 7.681], [2.494, 1.802, 13.486], [8.483, 7.932, 8.626], [5.03, 1.212, 13.426], [4.455, 5.193, 6.13], [5.246, 6.572, 5.768], [1.819, 4.564, 6.495], [5.638, 2.079, 14.633], [4.248, 5.209, 7.788], [3.576, 0.678, 13.037], [0.169, 3.286, 10.544], [10.104, 6.342, 12.994], [0.484, 0.228, 13.061], [0.328, 7.123, 9.091], [4.921, 7.101, 12.362], [8.165, 9.842, 12.301], [3.524, 0.591, 11.438], [0.644, 3.569, 8.999], [4.739, 2.2, 7.844], [10.146, 8.079, 6.716], [4.772, 8.794, 7.105], [6.282, 7.866, 12.963], [6.522, 4.073, 8.179], [7.016, 1.912, 6.567], [3.622, 9.763, 9.284], [6.17, 6.789, 8.226], [6.648, 2.747, 11.224], [5.922, 2.996, 7.088], [5.887, 7.631, 6.853], [7.806, 1.898, 10.475], [8.675, 8.676, 7.2], [5.792, 8.403, 14.408], [8.685, 10.321, 7.249], [9.107, 2.859, 10.355], [0.257, 4.085, 6.392], [2.465, 3.141, 7.016], [6.794, 9.027, 11.938], [2.119, 8.528, 7.534], [7.323, 1.287, 9.015], [10.026, 3.853, 7.845], [3.101, 0.407, 6.948], [5.366, 3.873, 5.828], [4.655, 5.61, 11.641], [0.922, 7.451, 7.597], [6.762, 3.694, 12.548], [0.42, 4.572, 11.447], [9.201, 5.213, 8.245], [0.949, 1.773, 12.991], [5.524, 5.438, 10.276], [3.167, 1.871, 7.696], [7.318, 8.254, 6.362], [9.818, 2.468, 24.043], [8.463, 9.472, 25.504], [3.212, 5.968, 25.514], [8.462, 5.967, 25.505], [9.83, 5.966, 24.036], [7.161, 4.215, 25.143], [9.83, 9.469, 24.035], [9.57, 5.961, 21.829], [1.622, 4.226, 19.878], [4.341, 7.59, 19.881], [1.916, 7.717, 25.144], [7.167, 7.718, 25.135], [2.282, 6.181, 13.522], [8.404, 0.732, 23.553], [6.013, 2.47, 25.572], [0.38, 5.915, 20.161], [0.384, 9.447, 20.188], [3.154, 4.21, 23.562], [0.453, 6.264, 18.004], [1.908, 0.72, 25.151], [1.032, 9.54, 18.088], [3.226, 5.927, 17.826], [6.827, 7.572, 19.813], [7.081, 9.744, 20.946], [5.542, 9.292, 19.539], [0.76, 2.468, 25.573], [5.683, 4.215, 23.759], [8.297, 0.763, 21.442], [2.91, 4.169, 21.482], [4.578, 5.968, 24.041], [0.434, 4.215, 23.76], [6.022, 5.973, 25.563], [5.446, 4.209, 17.526], [9.572, 2.524, 21.906], [3.167, 7.72, 23.559], [5.682, 0.722, 23.759], [4.566, 2.469, 24.05], [3.563, 8.593, 16.21], [3.244, 0.733, 21.476], [4.33, 5.965, 21.926], [6.024, 9.466, 25.565], [4.397, 4.201, 20.001], [5.693, 7.719, 23.747], [6.182, 0.967, 15.714], [7.161, 0.721, 25.142], [4.321, 9.44, 21.876], [4.578, 9.47, 24.043], [0.41, 2.539, 20.2], [3.204, 2.471, 25.532], [2.988, 7.741, 21.446], [8.405, 4.209, 23.554], [8.216, 4.22, 21.386], [0.771, 5.971, 25.567], [1.608, 1.04, 16.036], [3.212, 9.471, 25.515], [7.101, 2.401, 21.197], [0.434, 0.722, 23.76], [3.153, 0.732, 23.564], [5.673, 6.012, 20.368], [1.53, 4.371, 16.1], [1.909, 4.215, 25.15], [8.454, 2.47, 25.522], [1.795, 2.445, 21.688], [0.445, 7.718, 23.75], [9.507, 9.464, 21.92], [8.418, 7.72, 23.55], [8.195, 7.787, 21.348], [2.37, 7.834, 17.816], [1.79, 9.452, 21.613], [0.77, 9.465, 25.566], [3.553, 9.549, 18.463], [4.289, 2.479, 21.94], [3.57, 2.367, 17.914], [1.697, 7.666, 19.781], [9.441, 3.987, 16.543], [9.739, 0.706, 20.024], [3.324, 7.756, 14.465], [1.81, 5.99, 21.658], [7.302, 9.787, 15.871], [9.092, 0.906, 16.271], [6.881, 1.733, 18.545], [9.633, 4.195, 19.944], [1.292, 6.318, 11.85], [6.361, 9.514, 17.742], [0.217, 5.844, 16.177], [6.915, 4.491, 19.757], [0.037, 2.633, 13.998], [1.476, 8.348, 12.627], [0.689, 2.135, 18.128], [9.678, 7.776, 20.0], [4.733, 0.768, 19.964], [4.062, 6.067, 15.308], [4.495, 3.036, 15.286], [3.339, 9.723, 13.74], [3.747, 4.405, 16.659], [2.375, 0.687, 17.867], [7.068, 5.998, 21.797], [10.372, 2.351, 16.119], [1.519, 7.306, 15.958], [5.658, 2.734, 19.399], [1.88, 0.771, 19.902], [0.902, 2.13, 11.402]]}, "structure_after_r2SCAN": {"cell_angstrom": [10.5, 10.5, 31.0], "elements": "O Si O O O O Si O O O Si O O O Si O O Si O Si O Si O O O Si O Si Si O Si Si O O O O Si O O O O O Si O O O O O Si Si Si Si O O O O O O O O Si O O Si Si Si O O Si O Si O Hf O O O Hf Hf Hf O O O Hf Hf O O O Hf Hf O O Hf O O O O Hf O O Hf Hf Hf O O O O O O Hf O Hf O O O O O Hf O Hf Hf O Hf O Hf O O O O O O Hf O Hf O O O O O Hf Hf O O O O O O O O U O U O O O Te O Te O O O O O O O O O U U O U O U O O", "tags": "101011110110010110111010100010111101110000100001001010100100000101101100222222211122122112121111122112221122211121212121212121212211221212111211111111111111111111111111111111", "positions_angstrom": [[6.925, 2.91, 13.999], [9.276, 6.598, 9.144], [1.274, 10.026, 10.57], [2.996, 5.014, 5.427], [5.465, 4.556, 12.655], [7.561, 6.834, 13.017], [8.735, 6.008, 12.255], [3.143, 5.336, 11.366], [1.563, 6.036, 7.158], [8.789, 6.314, 10.651], [0.654, 9.524, 12.012], [9.256, 2.443, 7.712], [2.486, 1.594, 9.152], [8.094, 10.113, 13.823], [8.118, 1.306, 7.601], [8.302, 0.661, 11.382], [8.386, 8.414, 16.053], [5.619, 5.34, 8.698], [9.61, 9.004, 11.839], [2.661, 0.275, 10.117], [8.213, 4.492, 12.454], [3.418, 9.474, 7.681], [2.517, 1.869, 13.452], [8.483, 7.932, 8.626], [5.066, 1.294, 13.345], [4.455, 5.193, 6.13], [5.246, 6.572, 5.768], [1.819, 4.564, 6.495], [5.657, 2.109, 14.593], [4.248, 5.209, 7.788], [3.6, 0.745, 13.02], [0.182, 3.29, 10.534], [10.144, 6.355, 12.976], [0.523, 0.255, 13.059], [0.328, 7.123, 9.091], [4.943, 7.096, 12.332], [8.237, 9.809, 12.224], [3.522, 0.563, 11.439], [0.644, 3.569, 8.999], [4.739, 2.2, 7.844], [10.146, 8.079, 6.716], [4.772, 8.794, 7.105], [6.332, 7.858, 12.879], [6.522, 4.073, 8.179], [7.016, 1.912, 6.567], [3.622, 9.763, 9.284], [6.17, 6.789, 8.226], [6.696, 2.707, 11.264], [5.922, 2.996, 7.088], [5.887, 7.631, 6.853], [7.84, 1.887, 10.462], [8.675, 8.676, 7.2], [5.844, 8.46, 14.297], [8.685, 10.321, 7.249], [9.118, 2.88, 10.361], [0.257, 4.085, 6.392], [2.465, 3.141, 7.016], [6.88, 8.98, 11.837], [2.119, 8.528, 7.534], [7.323, 1.287, 9.015], [10.026, 3.853, 7.845], [3.101, 0.407, 6.948], [5.366, 3.873, 5.828], [4.684, 5.571, 11.66], [0.922, 7.451, 7.597], [6.832, 3.683, 12.558], [0.468, 4.577, 11.442], [9.201, 5.213, 8.245], [0.972, 1.803, 12.955], [5.507, 5.422, 10.276], [3.167, 1.871, 7.696], [7.318, 8.254, 6.362], [9.829, 2.692, 23.884], [8.474, 9.696, 25.344], [3.224, 6.192, 25.354], [8.474, 6.191, 25.346], [9.842, 6.191, 23.877], [7.173, 4.439, 24.983], [9.842, 9.693, 23.876], [9.565, 6.186, 21.677], [1.596, 4.424, 19.742], [4.262, 7.789, 19.607], [1.927, 7.941, 24.984], [7.179, 7.942, 24.976], [2.238, 6.193, 13.568], [8.416, 0.956, 23.394], [6.024, 2.694, 25.412], [0.362, 6.123, 19.999], [0.362, 9.66, 20.062], [3.166, 4.434, 23.403], [0.455, 6.355, 17.894], [1.92, 0.944, 24.991], [1.102, 9.753, 17.902], [3.363, 6.066, 17.732], [6.772, 7.79, 19.711], [7.083, 9.952, 20.836], [5.553, 9.508, 19.413], [0.772, 2.692, 25.414], [5.695, 4.44, 23.599], [8.296, 0.978, 21.286], [2.89, 4.392, 21.321], [4.59, 6.192, 23.882], [0.446, 4.439, 23.601], [6.034, 6.197, 25.404], [5.447, 4.245, 17.411], [9.582, 2.734, 21.739], [3.178, 7.944, 23.4], [5.694, 0.946, 23.6], [4.578, 2.693, 23.891], [3.838, 8.511, 16.151], [3.184, 0.932, 21.327], [4.334, 6.233, 21.752], [6.035, 9.69, 25.406], [4.358, 4.439, 19.859], [5.705, 7.944, 23.588], [6.125, 0.999, 15.686], [7.173, 0.945, 24.983], [4.315, 9.624, 21.688], [4.589, 9.694, 23.884], [0.396, 2.751, 20.048], [3.216, 2.695, 25.372], [2.975, 7.957, 21.299], [8.417, 4.433, 23.395], [8.226, 4.458, 21.262], [0.783, 6.196, 25.408], [1.309, 1.165, 15.866], [3.223, 9.695, 25.356], [7.073, 2.645, 21.221], [0.446, 0.946, 23.6], [3.165, 0.956, 23.405], [5.648, 6.202, 20.197], [1.633, 4.588, 16.015], [1.921, 4.439, 24.99], [8.466, 2.694, 25.363], [1.807, 2.646, 21.535], [0.457, 7.943, 23.591], [9.516, 9.691, 21.758], [8.429, 7.944, 23.39], [8.181, 7.999, 21.207], [2.652, 7.982, 17.81], [1.776, 9.672, 21.485], [0.782, 9.689, 25.407], [3.624, 9.807, 18.251], [4.318, 2.7, 21.726], [3.457, 2.47, 17.79], [1.673, 7.912, 19.639], [9.392, 4.076, 16.289], [9.718, 0.909, 19.863], [3.396, 7.821, 14.377], [1.804, 6.212, 21.492], [7.296, 9.818, 15.762], [8.922, 0.884, 16.253], [6.916, 1.818, 18.729], [9.605, 4.412, 19.793], [1.344, 6.28, 11.849], [6.432, 9.627, 17.678], [0.357, 6.06, 16.057], [6.874, 4.642, 19.649], [0.033, 2.71, 13.9], [1.618, 8.408, 12.671], [0.618, 2.326, 17.963], [9.648, 7.992, 19.847], [4.691, 0.959, 19.863], [4.197, 6.111, 15.179], [4.499, 3.084, 15.202], [3.41, 9.842, 13.84], [3.79, 4.506, 16.539], [2.288, 0.868, 17.692], [7.058, 6.203, 21.627], [10.164, 2.402, 15.978], [1.65, 7.495, 15.949], [5.65, 2.867, 19.5], [1.819, 0.968, 19.754], [0.928, 2.127, 11.365]]}, "run_times": ["melt and quench of 2 cells with the learned potential PET-MAD, 64 runs (174 atoms): 2,227 to 6,177 s each on 4 vCPUs (AMD EPYC, Intel Xeon).", "r²SCAN relaxation, 127 runs (174 atoms): 573 to 6,241 s each on 16 vCPUs (AMD EPYC, Intel Xeon).", "HSE06 single point, 4 runs (174 atoms): 844 to 1,177 s each on 16 vCPUs (AMD EPYC)."]}